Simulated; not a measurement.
{"formula": "Ga2(SeO3)3", "space_group": "P6_3/m", "property": "band gap under pressure", "method": {"name": "r²SCAN, from cells of slightly less and more volume with the shape and atoms relaxed, at 0 K", "program": "dft", "known_error": "In our tests of r²SCAN on nine mostly stiff crystals without moments, the gap's dE/d ln V was on average 1.0 eV from the measured one and its dE/dP 7 meV per GPa, though a soft crystal's error per GPa can be many times that."}, "notes": ["The remaining notes are on the crystal's structure and ground state.", "The gap in r²SCAN is typically 20 to 30% too narrow, by our tests."], "values": {"gap_slope_with_pressure_meV_per_GPa": 170, "gap_slope_with_log_volume_eV": -8.36, "least_direct_gap_slope_with_log_volume_eV": -8.6, "hydrostatic_bulk_modulus_GPa": 49.3}, "structure": {"cell": {"a": 8.782, "c": 7.409}, "sites": [["Ga", "4f", "1/3", "2/3", 0.0577], ["Se", "6h", 0.513, 0.0477, 0.25], ["O", "6h", 0.1598, 0.6569, 0.25], ["O", "12i", 0.141, 0.4824, 0.576]], "relaxed_in": "r²SCAN", "starting_structure": "a guess, made by putting other elements into another crystal's structure, and relaxing or resizing it with learned potentials"}, "ground_state": {"method": "r²SCAN", "program": "dft", "energy_above_hull_meV_per_atom": 0, "band_gap_eV": 4.64, "magnetic_order": "none"}, "notes_on_the_results": {"notes": ["With 2% less and more volume (steps of 0.02 in ln V), and the shape and atoms relaxed, the pressure changes by +1.02 and −0.96 GPa, which is a bulk modulus of 49.3 GPa. Each 1% of volume changes a by 0.39% and c by 0.21%.", "The r²SCAN gap changes by +165 meV when squeezed and by −169 meV when stretched, so dE/d ln V is −8.36 eV and dE/dP is 169.6 meV per GPa.", "The least direct gap changes by +170 meV when squeezed and by −173 meV when stretched, so its dE/d ln V is −8.60 eV and its dE/dP is 174.4 meV per GPa."]}, "run_times": {"this_property": ["r²SCAN relaxation in a fixed cell, 5 runs (28 atoms, 5×5×5 k-mesh): from 13 s (2 steps) to 28 s (6 steps) on 16 vCPUs (AMD EPYC), summing to 96 s.", "r²SCAN single point with band energies, 3 runs (28 atoms, 3×3×3 k-mesh, bands at 23 k-points): 9 to 12 s each on 16 vCPUs (AMD EPYC), summing to 31 s.", "Together these used 34 vCPU-minutes."]}}